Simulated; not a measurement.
{"step": "SiBr2Cl2* → SiBr2Cl* + Cl*", "face": "hexagonal MoSi₂(10-11)", "about": "Part of a network of reactions for the thermal atomic layer deposition of MoSi2 on itself. The slab was cut from the crystal at rev-vdW-DF2's lattice (a = 4.612, c = 6.600 Å), and is 6.8 Å thick, with its lowest 45% of atoms held and Si outermost. In rev-vdW-DF2 it had the lowest surface energy, by only 0.7%, of 24 endings of 6 low-index faces that aren't polar, each in its smallest cell, at chemical potentials midway between those of the film's equilibria with its two neighbouring solids. In rev-vdW-DF2's tests of this slab with Cl, CO and an adatom, a finer k-mesh than the energies' moved an energy of adsorption by up to 0.02 eV (1.5%), a wider cell (where the site was the same) by 0.02 eV (1.3%), and more held layers by 0.03 eV (2.0%), where the percentages are of those energies' mean size. The solid MoSi2 of a cycle's reactions is the usual form, against which this one's static energy is +0.028 eV an atom in rev-vdW-DF2. The film is taken to be this form of the crystal, though it may grow in another, or be amorphous.", "method": "Plane-wave PAW DFT in our DFT code. rev-vdW-DF2 made the structures and vibrations, from starts that learned potentials proposed, and r²SCAN+rVV10, optB88-vdW and RPBE are single points on those structures. optB88-vdW is close kin to rev-vdW-DF2, so their agreement shows little, and RPBE has no dispersion, so it binds large fragments too weakly. A star marks what is adsorbed. Each fragment is alone in its cell on a clean face, where a film that grows is crowded and rough. Energies are electronic, with no zero-point energy unless they say so. The slab is Mo18Si42, with its lowest 27 atoms held, in a cell of 1.07 nm² by 25 Å, with a dipole correction. Its k-mesh is 2×2 shifted for structures and 3×3 for energies, which are extrapolated from a Gaussian smearing of 0.2 eV. Each energy had a search for lower electronic states. rev-vdW-DF2's also tested for a magnet, and the other methods have spin only where it found one. Wavenumbers are with the slab held still, so by the reduced mass the stretch of a bond to one of its atoms is too low, by up to about half where that atom is much the lighter. Reactants and products are each at their lowest found, and apart, from runs that aren't among those timed here. For a metal complex that any cycle doses, a whole silane, H2, O2, O3 and N2O, that is only among the forms in which it lands from the gas. Free molecules and solids were relaxed in rev-vdW-DF2 too, in cells and meshes of their own, and each method has one cutoff for them and the slab. Atoms count as bonded within 1.22 times the sum of their covalent radii plus 0.1 Å, and hollows of different stacking aren't told apart.", "search": "The learned potential PET-MAD began 18 scans and 40 guesses with the bonds half made, and refined the lowest, which it also tried at 24 other places. Another learned potential climbed from 32 copies of the lowest tops. DFT tried 3 of the lowest paths, and a lower one may exist. Moves between sites and conformers are taken to be faster than the step. One calculator jumped between all these structures, which is the likely cause of any warning on its trajectory's energy.", "known_errors": ["Against 15 barriers of small molecules on Ru, Rh, Ir and NiAl, derived from measurements (three are those of functionals that match molecular beams, one of them RPBE), the mean absolute error was 0.41 eV (46% of the mean size) in rev-vdW-DF2, 0.50 (55%) in r²SCAN+rVV10, 0.35 (39%) in optB88-vdW and 0.16 (18%) in RPBE. On average rev-vdW-DF2 put the 7 from the gas 0.56 eV (77%) too low, the 5 splittings on the surface 0.29 eV (31%) too low and the 3 recombinations 0.28 eV (22%) too high. In rev-vdW-DF2, 29 differences between them of over 0.2 eV (0.87 on average) were 58% off, and 86% had the right sign. So rev-vdW-DF2 missed our pass mark (0.2 eV and 25%, with differences under 50% off and 85% right in sign). RPBE met it. Trends between faces are barely tested. No measured case had a halogen, a precursor or a large ligand, or was on Mo or a silicide.", "A random 162 steps were searched again on PET-MAD alone, about three times as hard and from another seed. In rev-vdW-DF2 its top was over 0.1 eV lower (about 14% of a typical barrier) in 24, and that much higher in 11. Only 10 of the lower ones were converged saddles that lead to the products, and those were at most 0.5 eV lower.", "As a test of the program alone, VASP made r²SCAN+rVV10 single points on the same structures for 1099 steps of smaller fragments without spin. Its barriers differed from our DFT code's by a mean 0.004 eV (0.6% of their mean size), and by at most 0.03."], "outcome": "The top is a saddle that was converged on DFT's forces, with a negative curvature along its mode. DFT relaxations from its two sides gave the structures before and after it. Those could stop at 0.05 eV/Å, so either may be a shelf and no true minimum.", "top_above_the_reactants_eV": {"rev-vdW-DF2": 0.75, "r²SCAN+rVV10": 0.88, "optB88-vdW": 0.81, "RPBE": 1.04, "range": "0.29 eV, 33% of their mean size (0.13 eV without RPBE)"}, "top_above_the_free_molecule_eV": {"rev-vdW-DF2": 0.25, "r²SCAN+rVV10": 0.37, "optB88-vdW": 0.19, "RPBE": 1.29, "range": "1.10 eV, 210% of their mean size (0.18 eV without RPBE)", "signs": "agree"}, "reaction_energy_eV": {"rev-vdW-DF2": -0.91, "r²SCAN+rVV10": -1.03, "optB88-vdW": -0.85, "RPBE": -0.16, "range": "0.87 eV, 118% of their mean size (0.18 eV without RPBE)", "signs": "agree"}, "rates": {"about": "By transition-state theory, at kT/h over the highest in free energy of the top and the two sides, with no tunnelling, diffusion or count of equivalent paths. Where two fragments meet, a constant is per site, and is to be multiplied by both coverages. The adsorbate's atoms vibrate harmonically on a rigid slab, with imaginary modes and those under 50 cm⁻¹ raised to that, which understates the entropy of what is loosely bound.", "°C": [200, 300, 400], "forward": {"rev-vdW-DF2_zero_point_change_to_the_top_eV": -0.03, "rev-vdW-DF2_prefactor_over_the_top_at_300_°C_per_s": "2.2e+12", "log10_rate_constant_per_s": {"rev-vdW-DF2": [4.5, 5.9, 6.9], "r²SCAN+rVV10": [3.2, 4.8, 5.9], "optB88-vdW": [4.0, 5.5, 6.5], "RPBE": [1.6, 3.5, 4.8], "range": [2.9, 2.4, 2.1], "range_without_RPBE": [1.3, 1.1, 1.0]}}, "backward": {"rev-vdW-DF2_zero_point_change_to_the_top_eV": -0.01, "rev-vdW-DF2_prefactor_over_the_top_at_300_°C_per_s": "7.1e+12", "log10_rate_constant_per_s": {"rev-vdW-DF2": [-4.8, -1.7, 0.5], "r²SCAN+rVV10": [-7.5, -3.9, -1.4], "optB88-vdW": [-4.8, -1.7, 0.5], "RPBE": [0.2, 2.4, 4.0], "range": [7.7, 6.3, 5.4], "range_without_RPBE": [2.7, 2.2, 1.9]}}, "from_the_gas": {"about": "Of an ideal gas that is trapped at every collision, and then either leaves or takes this step, on 15 sites a nm².", "collisions_per_site_and_s_at_10_Pa": [5000.0, 4600.0, 4200.0], "log10_chance_per_collision": {"rev-vdW-DF2": [-7.7, -7.0, -6.5], "r²SCAN+rVV10": [-8.9, -8.1, -7.4], "optB88-vdW": [-7.0, -6.5, -6.1], "RPBE": [-18.8, -16.2, -14.3], "range": [11.8, 9.7, 8.2], "range_without_RPBE": [1.9, 1.6, 1.3]}}}, "in_rev-vdW-DF2": {"apart": {"SiBr2Cl2*": "no bond to the slab", "Cl*": "Cl to 1 Mo and 1 Si", "SiBr2Cl*": "Si to 1 Si; Br to 1 Mo and 1 Si"}, "along_the_path": {"before": {"eV_against_the_top_on_the_structures_mesh": -0.76, "parting_Si2–Cl3_Å": 2.04, "bonded": "no bond to the slab"}, "top": {"eV_against_the_top_on_the_structures_mesh": 0.0, "parting_Si2–Cl3_Å": 2.22, "bonded": "Si to 1 Si; Cl to 1 Si"}, "after": {"eV_against_the_top_on_the_structures_mesh": -1.18, "parting_Si2–Cl3_Å": 3.66, "bonded": "Si to 1 Si; Cl to 1 Si"}}, "at_the_top": {"bonds_to_the_slab_Å": {"Si2–Si(s)": [2.74], "Cl3–Si(s)": [2.53]}, "own_bonds_Å": {"Cl1–Si2": 2.1, "Si2–Cl3": 2.22, "Si2–Br4": 2.27, "Si2–Br5": 2.25}, "bader_charge_e": -0.3, "bader_charges_e": {"Cl1": -0.7, "Si2": 2.27, "Cl3": -0.66, "Br4": -0.59, "Br5": -0.61}, "work_function_eV": {"clean": 5.07, "with_it": 5.57}, "largest_move_of_a_slab_atom_Å": 0.12, "wavenumbers_cm-1": "77i 20 24 30 46 58 88 97 166 167 203 236 379 432 454", "structure_Å": "Cl1 0.00 0.00 4.67; Si2 0.44 -0.58 2.70; Cl3 -0.38 1.34 1.96; Br4 -0.82 -2.48 2.72; Br5 2.68 -0.67 2.89; Si(s) 0.59 -1.10 0.01; Si(s) -0.56 1.25 -0.56"}}, "notes": ["SiBr2Cl2* is taken as it lands from the gas, with no full bond from its Si to the slab. A form with one may be much lower, and may be the one in which it lands on another face.", "In RPBE the reactant lies above the free molecule at this structure, so that method's rates here mean little."], "doubts": ["Some of these results are doubtful; see the notes after them."], "notes_on_the_results": {"doubts": ["SiBr2Cl* moves an atom of the slab by 1.11 Å, so it doesn't simply lie on the face as that was cut."]}, "run_times": ["a search for a fragment's poses with the learned potential PET-MAD (65 atoms): 525 s on 16 vCPUs (Intel Xeon).", "a search for a step's saddles with the learned potential PET-MAD (65 atoms): 2,040 s on 16 vCPUs (Intel Xeon).", "rev-vdW-DF2 search for a saddle and its ends in our DFT code, with the learned potential PET-MAD choosing the steps (65 atoms): 670 s on 16 vCPUs (Intel Xeon).", "rev-vdW-DF2 relaxation of a slab in our DFT code (60 atoms): 35 s on 16 vCPUs (Intel Xeon).", "rev-vdW-DF2 single point on a slab in our DFT code, with a search for lower electronic states, 3 runs (60 to 65 atoms): 21 to 354 s each on 16 vCPUs (AMD EPYC, Intel Xeon).", "r²SCAN+rVV10 single point on a slab in our DFT code, with a search for lower electronic states, 2 runs (60 to 65 atoms): 90 to 94 s each on 16 vCPUs (AMD EPYC, Intel Xeon).", "optB88-vdW single point on a slab in our DFT code, with a search for lower electronic states, 2 runs (60 to 65 atoms): 38 to 50 s each on 16 vCPUs (AMD EPYC, Intel Xeon).", "RPBE single point on a slab in our DFT code, with a search for lower electronic states, 2 runs (60 to 65 atoms): 31 to 33 s each on 16 vCPUs (Intel Xeon).", "searches for saddles and their ends with a learned potential, and not DFT (65 atoms): 17 s on one shared H100.", "rev-vdW-DF2 force constants of an adsorbate by finite differences in our DFT code (65 atoms): 376 s on 16 vCPUs (AMD EPYC)."]}